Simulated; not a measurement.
{"material": "amorphous SiO₂/largely crystalline HfO₂ with an oxide layer of Pa", "family": "dipole layers between amorphous silica and largely crystalline hafnia", "design": {"dopant": "Pa", "codopant": null, "share": 50}, "added_cations_1e14_per_cm2": {"Pa": 7.26}, "method": "Learned potentials made this structure. NEP89 quenched the two films, and PET-MAD relaxed them, and then, with every mass set to 25 u, melted the middle of the stack at 5000 K, held it at 3200 K for 4.5 ps, cooled it to 1400 K in 9 ps and then to 100 K, and relaxed it. r²SCAN at 500 eV (PAW, Γ point, dipole correction) then relaxed it for up to 12 steps, towards 0.12 eV/Å. Atoms tagged 0 stayed where the potentials put them, and those tagged 2 moved as one body. The undoped stacks' and crystalline oxides' values were calculated beforehand in the DFT code, with the same PAW files. A threshold shift is the vacuum step of a blank, which is the same stack with a layer of HfO₂, less this stack's.", "check_against_measurements": "This method missed its check: for six elements, differences between mean shifts were 0.32 V off, where 0.25 was allowed and predicting no change gives 0.44. That supports a large change's direction, and not its size. The other quantities are unchecked. No measured shift was compared for Pa.", "limits": "There is no silicon channel, gate metal or fixed charge, and the layer was put at the interface by hand. The potentials have no explicit long-range electrostatics. PET-MAD's energies favour large dipoles more than r²SCAN's do, so it probably exaggerates differences between layers. The slab's free faces can set its gap. The melt's height is fixed by an assumed volume for each oxide, which the added thickness mostly repeats.", "note": "This is one small glass. Its step scatters from glass to glass by 0.6 to 1.2 V, depending on the layer, so only the mean of many is a prediction. A state's shares are as the DFT code divides it among the atoms, and another division would give other shares.", "zero_of_the_shifts": "The blank only adds HfO₂ to HfO₂, which should shift nothing, yet its vacuum step lies 0.26 ± 0.05 V from that of the stack with no layer, for an unknown cause. So the zero of these shifts is unsure by about that much, and those from the blank were mostly more negative than the measured ones.", "threshold_shift_of_all_cells_V": {"mean": -0.263, "standard_error": 0.056, "cells": 127, "mean_from_the_stack_with_no_layer": 0.001}, "r2SCAN": {"vacuum_step_hafnia_less_silica_eV": -1.296, "slab_gap_eV": 2.915, "highest_filled_state_shares": {"O": 0.9, "Si": 0.0, "Hf": 0.01, "Pa": 0.08}, "lowest_empty_state_shares": {"O": 0.12, "Si": 0.0, "Hf": 0.01, "Pa": 0.86}, "threshold_shift_V": -0.385, "largest_force_left_eV_per_angstrom": 0.053, "dopants": {"Pa": {"effective_coordination_number": 5.28, "oxygen_bond_angstrom": 2.166, "share_of_its_oxygens_on_Si": 0.34, "share_of_its_oxygens_on_Hf": 0.6}}, "Si_O_Si_bridges": 41, "oxygens_on_one_Si": 14, "O_O_bonds": 0}, "structure_from_the_learned_potentials": {"cell_angstrom": [10.5, 10.5, 30.0], "elements": "O O Si O O Si O Si Si O O O Si O O O O O O O O O O Si O O O O O Si Si O Si Si O O O O Si O O O O Si Si O Si Si Si O O Si Si O Si O O O Si O O O Si O Si O O Si O O O Si O O Hf O O O Hf O Hf O O O O O O Hf O O Hf O O O O O Hf O Hf O Hf O Hf O Hf Hf O Hf Hf Hf O Hf O O Hf O O Hf O Hf O Hf O O O O O O O O Hf Hf O Hf O O O O Hf O Hf O O O Pa O O O O O O O Pa O O O O O O O Pa O O Pa Pa O Pa O Pa O Pa O", "tags": "1011100100000111101111000110011001011110001000101000001011010010000110101212212112111221121111211222112222122221212121221122122111121112222112121111111111111111111111111111", "positions_angstrom": [[6.516, 7.121, 11.265], [4.267, 9.809, 8.917], [1.027, 0.79, 11.623], [7.115, 8.891, 15.731], [9.204, 3.704, 11.269], [1.011, 0.326, 6.869], [6.202, 9.382, 6.996], [8.65, 0.191, 11.9], [4.406, 6.244, 7.338], [1.91, 1.123, 5.768], [3.037, 5.492, 7.729], [6.726, 3.792, 5.309], [10.164, 8.204, 6.757], [1.179, 6.487, 10.018], [7.714, 1.531, 11.563], [1.649, 10.196, 12.703], [9.037, 0.159, 13.462], [7.624, 4.59, 7.727], [2.455, 8.857, 10.543], [4.058, 9.276, 12.656], [4.248, 1.492, 14.656], [2.16, 0.853, 10.415], [8.337, 10.475, 7.987], [10.288, 6.881, 9.298], [7.386, 8.302, 9.035], [1.883, 4.016, 9.472], [10.077, 0.259, 11.072], [5.408, 3.419, 7.59], [9.9, 5.67, 8.292], [2.58, 8.904, 12.179], [1.904, 4.604, 16.245], [10.489, 1.35, 7.575], [3.357, 1.663, 6.295], [1.934, 5.176, 10.635], [8.288, 2.269, 6.655], [1.621, 8.395, 15.33], [3.484, 5.4, 11.066], [6.185, 6.189, 15.67], [7.736, 7.93, 10.569], [9.252, 4.658, 5.805], [2.946, 2.609, 7.576], [0.332, 9.541, 6.144], [1.986, 3.075, 15.728], [2.288, 4.052, 7.904], [7.985, 3.82, 6.336], [8.599, 2.178, 9.291], [8.034, 2.821, 10.626], [4.647, 9.438, 7.376], [2.717, 10.092, 9.494], [0.233, 6.815, 6.122], [1.908, 10.267, 8.094], [6.268, 4.406, 8.58], [8.918, 1.454, 7.893], [4.84, 5.424, 5.972], [5.182, 2.838, 14.741], [10.433, 8.205, 8.371], [2.06, 7.536, 12.908], [6.679, 3.798, 10.1], [7.622, 9.087, 7.65], [9.153, 7.125, 10.446], [4.16, 0.255, 6.522], [5.475, 5.844, 8.547], [10.433, 3.645, 12.372], [4.175, 7.852, 7.128], [10.364, 5.351, 6.76], [8.543, 8.26, 6.597], [1.026, 4.237, 6.903], [1.448, 7.08, 14.348], [6.783, 2.46, 14.833], [4.233, 2.712, 5.378], [7.864, 9.326, 11.437], [5.255, 3.833, 5.994], [8.274, 8.864, 19.39], [6.698, 0.928, 24.631], [7.064, 2.736, 20.503], [6.702, 4.427, 24.641], [1.447, 0.926, 24.632], [9.19, 6.99, 16.858], [2.743, 9.668, 24.263], [0.74, 0.904, 21.001], [6.538, 5.982, 20.508], [9.469, 2.675, 22.872], [7.175, 4.851, 12.978], [0.41, 2.802, 18.673], [3.103, 2.308, 19.499], [9.14, 7.927, 24.684], [6.747, 6.174, 22.679], [4.049, 4.194, 19.14], [5.433, 4.296, 20.97], [6.743, 9.677, 22.674], [4.386, 8.223, 19.331], [3.815, 0.36, 17.226], [8.134, 3.084, 18.655], [8.179, 1.108, 20.636], [6.748, 2.684, 22.677], [2.609, 4.613, 20.395], [1.343, 6.227, 20.594], [1.495, 6.172, 22.679], [2.745, 2.671, 24.265], [6.699, 7.929, 24.633], [7.16, 9.948, 20.592], [7.993, 4.574, 20.654], [7.995, 9.674, 24.258], [4.215, 9.67, 22.872], [0.081, 0.925, 23.158], [7.996, 2.673, 24.262], [4.83, 6.658, 13.492], [7.996, 6.174, 24.265], [2.744, 6.169, 24.267], [0.08, 7.924, 23.159], [3.889, 7.921, 24.69], [4.563, 0.926, 19.013], [3.893, 4.42, 24.691], [7.846, 7.327, 13.731], [5.33, 7.922, 23.162], [0.291, 7.958, 21.106], [4.218, 6.172, 22.879], [7.691, 8.177, 17.61], [1.447, 7.921, 24.635], [0.084, 4.425, 23.162], [0.195, 4.435, 20.989], [1.55, 9.532, 20.597], [9.14, 0.922, 24.683], [9.467, 9.676, 22.866], [0.336, 4.589, 16.721], [3.888, 0.916, 24.685], [1.498, 2.681, 22.678], [3.376, 10.011, 19.895], [5.728, 7.897, 20.964], [1.19, 0.445, 16.232], [6.926, 2.892, 16.946], [5.334, 4.424, 23.166], [9.274, 9.562, 16.893], [1.346, 2.772, 20.452], [7.644, 6.322, 18.824], [4.22, 2.674, 22.878], [1.494, 9.672, 22.676], [9.143, 4.423, 24.685], [5.329, 0.922, 23.16], [4.886, 6.03, 19.176], [0.443, 2.233, 16.749], [1.451, 4.424, 24.64], [8.105, 4.561, 16.57], [9.468, 6.174, 22.875], [5.411, 5.217, 12.075], [10.423, 6.674, 14.331], [5.098, 3.539, 16.234], [6.771, 0.896, 17.019], [5.635, 2.788, 18.804], [1.057, 4.713, 11.911], [0.344, 6.393, 18.836], [5.59, 1.088, 20.971], [7.926, 0.334, 15.322], [4.747, 3.743, 13.471], [2.282, 5.849, 15.173], [6.43, 10.38, 13.686], [0.723, 2.201, 12.338], [5.791, 9.828, 19.131], [3.091, 7.732, 17.644], [0.855, 9.565, 18.739], [4.478, 6.728, 16.402], [2.76, 7.646, 20.445], [5.691, 7.857, 17.734], [8.515, 5.622, 14.612], [0.408, 8.336, 17.258], [4.391, 8.712, 15.299], [9.27, 4.883, 18.489], [9.097, 2.044, 16.156], [5.943, 8.466, 13.547], [9.801, 4.0, 13.799], [3.085, 10.437, 15.365], [2.993, 4.86, 17.453]]}, "structure_after_r2SCAN": {"cell_angstrom": [10.5, 10.5, 30.0], "elements": "O O Si O O Si O Si Si O O O Si O O O O O O O O O O Si O O O O O Si Si O Si Si O O O O Si O O O O Si Si O Si Si Si O O Si Si O Si O O O Si O O O Si O Si O O Si O O O Si O O Hf O O O Hf O Hf O O O O O O Hf O O Hf O O O O O Hf O Hf O Hf O Hf O Hf Hf O Hf Hf Hf O Hf O O Hf O O Hf O Hf O Hf O O O O O O O O Hf Hf O Hf O O O O Hf O Hf O O O Pa O O O O O O O Pa O O O O O O O Pa O O Pa Pa O Pa O Pa O Pa O", "tags": "1011100100000111101111000110011001011110001000101000001011010010000110101212212112111221121111211222112222122221212121221122122111121112222112121111111111111111111111111111", "positions_angstrom": [[6.546, 7.272, 11.299], [4.267, 9.809, 8.917], [1.132, 0.889, 11.568], [6.693, 9.239, 15.449], [9.306, 3.795, 11.174], [1.011, 0.326, 6.869], [6.202, 9.382, 6.996], [8.757, 0.272, 11.893], [4.406, 6.244, 7.338], [1.91, 1.123, 5.768], [3.037, 5.492, 7.729], [6.726, 3.792, 5.309], [10.164, 8.204, 6.757], [1.188, 6.505, 9.988], [7.839, 1.628, 11.584], [1.819, 10.312, 12.65], [9.113, 0.24, 13.459], [7.624, 4.59, 7.727], [2.281, 8.924, 10.417], [4.189, 9.238, 12.174], [4.016, 1.597, 14.369], [2.267, 0.951, 10.37], [8.337, 10.475, 7.987], [10.288, 6.881, 9.298], [7.386, 8.302, 9.035], [1.905, 4.02, 9.479], [10.187, 0.324, 11.057], [5.408, 3.419, 7.59], [9.9, 5.67, 8.292], [2.636, 8.978, 12.0], [1.708, 4.865, 16.006], [10.489, 1.35, 7.575], [3.357, 1.663, 6.295], [1.976, 5.224, 10.594], [8.288, 2.269, 6.655], [1.256, 8.599, 15.06], [3.526, 5.54, 10.942], [6.112, 6.671, 15.932], [7.792, 8.009, 10.566], [9.252, 4.658, 5.805], [2.946, 2.609, 7.576], [0.332, 9.541, 6.144], [1.825, 3.328, 15.53], [2.288, 4.052, 7.904], [7.985, 3.82, 6.336], [8.599, 2.178, 9.291], [8.102, 2.894, 10.611], [4.647, 9.438, 7.376], [2.732, 10.152, 9.457], [0.233, 6.815, 6.122], [1.908, 10.267, 8.094], [6.268, 4.406, 8.58], [8.918, 1.454, 7.893], [4.84, 5.424, 5.972], [4.94, 2.941, 14.445], [10.433, 8.205, 8.371], [2.071, 7.658, 12.738], [6.72, 3.845, 10.1], [7.622, 9.087, 7.65], [9.161, 7.127, 10.454], [4.16, 0.255, 6.522], [5.475, 5.844, 8.547], [10.501, 3.721, 12.32], [4.175, 7.852, 7.128], [10.364, 5.351, 6.76], [8.543, 8.26, 6.597], [1.026, 4.237, 6.903], [1.294, 7.274, 14.092], [6.541, 2.562, 14.625], [4.233, 2.712, 5.378], [7.996, 9.414, 11.375], [5.255, 3.833, 5.994], [7.666, 9.021, 19.046], [6.276, 1.377, 24.34], [6.651, 3.084, 20.256], [6.279, 4.876, 24.35], [1.025, 1.375, 24.34], [8.948, 7.114, 16.516], [2.32, 10.117, 23.971], [0.298, 1.354, 20.706], [6.183, 6.43, 20.182], [9.046, 3.124, 22.581], [7.143, 4.924, 12.926], [-0.018, 3.217, 18.424], [2.654, 2.778, 19.206], [8.718, 8.376, 24.392], [6.324, 6.623, 22.388], [3.697, 4.635, 18.993], [5.04, 4.774, 20.683], [6.321, 10.126, 22.383], [3.938, 8.713, 19.071], [3.573, 0.744, 16.979], [7.751, 3.375, 18.464], [7.72, 1.428, 20.358], [6.325, 3.133, 22.386], [2.213, 5.056, 20.192], [0.952, 6.687, 20.322], [1.073, 6.621, 22.388], [2.323, 3.12, 23.974], [6.277, 8.378, 24.342], [6.745, 10.236, 20.264], [7.597, 4.96, 20.377], [7.572, 10.123, 23.967], [3.793, 10.119, 22.581], [-0.341, 1.374, 22.867], [7.573, 3.122, 23.971], [4.885, 6.738, 13.481], [7.573, 6.623, 23.973], [2.322, 6.618, 23.976], [-0.342, 8.373, 22.867], [3.466, 8.37, 24.398], [4.112, 1.392, 18.805], [3.471, 4.869, 24.4], [7.756, 7.443, 13.772], [4.907, 8.371, 22.87], [-0.16, 8.377, 20.823], [3.795, 6.621, 22.588], [7.273, 8.262, 17.166], [1.025, 8.37, 24.343], [-0.338, 4.874, 22.871], [-0.245, 4.877, 20.642], [1.06, 9.979, 20.292], [8.717, 1.371, 24.392], [9.044, 10.125, 22.575], [0.132, 4.891, 16.437], [3.465, 1.365, 24.394], [1.075, 3.13, 22.387], [2.864, 10.48, 19.588], [5.3, 8.321, 20.681], [0.943, 0.713, 16.096], [6.585, 3.16, 16.73], [4.912, 4.873, 22.874], [8.898, 9.652, 16.602], [0.945, 3.218, 20.199], [7.267, 6.528, 18.465], [3.798, 3.123, 22.587], [1.071, 10.122, 22.384], [8.721, 4.872, 24.394], [4.907, 1.371, 22.868], [4.516, 6.483, 18.845], [0.211, 2.55, 16.517], [1.028, 4.873, 24.349], [7.904, 4.706, 16.363], [9.045, 6.624, 22.584], [5.417, 5.367, 11.979], [10.319, 6.752, 13.904], [4.821, 3.792, 15.842], [6.612, 1.2, 16.848], [5.231, 3.203, 18.517], [1.154, 4.778, 11.913], [-0.012, 6.751, 18.555], [5.115, 1.604, 20.716], [7.72, 0.611, 15.12], [4.616, 3.788, 13.107], [2.132, 6.096, 14.951], [6.451, 10.566, 13.367], [0.801, 2.281, 12.304], [5.299, 10.302, 18.952], [2.689, 8.166, 17.368], [0.336, 9.815, 18.465], [4.205, 7.08, 16.252], [2.334, 8.105, 20.19], [5.247, 8.411, 17.5], [8.52, 5.732, 14.485], [0.075, 8.508, 16.991], [4.028, 8.924, 14.948], [8.922, 5.121, 18.335], [8.918, 2.26, 15.922], [5.906, 8.65, 13.398], [9.81, 4.067, 13.719], [2.776, 10.646, 15.213], [2.773, 5.201, 17.216]]}, "run_times": ["melt and quench of 2 cells with the learned potential PET-MAD, 64 runs (172 atoms): 2,159 to 5,336 s each on 4 vCPUs (AMD EPYC, Intel Xeon).", "r²SCAN relaxation, 128 runs (172 atoms): 265 to 5,356 s each on 16 vCPUs (AMD EPYC, Intel Xeon).", "HSE06 single point, 4 runs (172 atoms): 489 to 1,378 s each on 16 vCPUs (AMD EPYC, Intel Xeon)."]}